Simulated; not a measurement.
{"formula": "Li4UO5", "space_group": "I4/m", "property": "Bader charges", "method": {"name": "r²SCAN, with Bader's analysis of the density", "program": "our DFT code", "known_error": "In our tests on over 100 crystals, our DFT code's and VASP's mean charges of an element differed by 0.01 e in the median, and by about 0.3 e at most, in perchlorates, where our DFT code's match a calculation with all the electrons."}, "notes": ["Sites are numbered by element in the order of the structure's list, and are given only where an element's atoms differ by 0.05 e or more.", "A Bader charge is not an oxidation state: in a salt it's usually smaller, and in an alloy it also counts how the atoms share the space.", "Our own script averages the atoms' charges, and gives any maximum of the density on a bond between two like atoms of a non-metal or metalloid to those atoms.", "The values leave out spin–orbit coupling.", "The remaining notes are on the crystal's structure and ground state.", "Where empty 5f levels set the gap, that in r²SCAN can be far narrower than a hybrid functional's, and we haven't tested it against measurement.", "With spin–orbit coupling a gap in r²SCAN is usually too narrow, so it needn't be nearer the real one than the gap without."], "caution": "The crystal's structure or ground state is in some doubt; see the notes after the results.", "structure": {"cell": {"a": 6.689, "c": 4.44}, "sites": [["Li", "8h", 0.1854, 0.4191, 0], ["U", "2a", 0, 0, 0], ["O", "2b", 0, 0, 0.5], ["O", "8h", 0.0868, 0.7112, 0]], "relaxed_in": "r²SCAN", "starting_structure": "a calculated one from the Materials Project"}, "values": {"mean_charges_e": {"Li": 0.9, "U": 2.91, "O": -1.3}, "charges_of_unlike_sites_e": {"O1": -1.35, "O2": -1.29}, "mean_basin_volumes_Å3": {"Li": 3.0, "U": 13.9, "O": 14.7}}, "ground_state": {"method": "r²SCAN", "program": "our DFT code", "energy_above_hull_meV_per_atom": 0, "magnetic_order": "none"}, "notes_on_the_results": {"notes": ["The remaining notes are on the crystal's structure and ground state.", "Learned potentials relaxed some other structures of this formula and put them higher, and DFT didn't calculate them, so one may still be lower."]}, "run_times": {"this_property": ["Our DFT code, r²SCAN single point with Bader charges (10 atoms, 360 k-points): 12 s on 4 vCPUs (Intel Xeon)."]}}